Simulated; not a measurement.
{"material": "amorphous Al₉₄Si₆ oxynitride with 28% N", "family": "amorphous high-κ oxides", "design": {"base": "Al", "second": "Si", "second_percent": 6, "third": null, "third_percent": 0, "fourth": null, "fourth_percent": 0, "nitrogen": 28}, "nominal_atomic_percent": {"Al": 40.13, "N": 16.04, "O": 41.26, "Si": 2.56}, "method": "One cell of this glass, which learned potentials quenched from the melt and DFT then relaxed. One cell's values scatter about the glass's. Springs kept the hot anions from pairing. So fast a quench leaves more disorder than a real glass has, and the composition may really crystallise or unmix. VASP then calculated the cells in r²SCAN+rVV10 at one k-point, without spin. A cell counts as relaxed if no force is over 0.15 eV/Å. A learned potential proposes how the ions follow a strain or a field, and directions in which it slides are pinned. That can leave one cell's modulus a fifth too high. The moduli are Voigt's averages, an upper bound. Neighbours are counted within 1.32 times the cation's usual distance to its three nearest anions, and their means are over the cations. The mean bond length averages each kind of bond's median. The formation energy is from the elements' crystals and molecules, whose runs had their own cutoff and k-meshes, with no correction. The electrons' responses are plain r²SCAN's. The spectrum is of independent electrons on a finer mesh, with the empty bands raised by HSE06's shift. Tauc's line is fitted where α is 30,000 to 200,000 per cm, and no gap is given where it ends well below the cells' lowest transitions. The index is at 633 nm, from ε∞ in a finite field, with that spectrum's dispersion.", "check_against_measurements": {"summary": "Against measurements on dense films and bulk glasses of oxides and oxynitrides, this method's mean error, and its root-mean-square error in a change, were: density 1% low and 5% (45 cases); Young's modulus 18% low and 21% (29 cases); index 1% high and 3% (34 cases); dielectric constant κ 3% low and 37% (76 cases); Tauc gap 13% low and 23% (31 cases, and 1 with no value). Over amorphous materials of all sorts, they were 1% high and 2% for 50 bond lengths, and 1% high and 13% for 53 coordination numbers. No formation energy or thermal conductivity was compared.", "properties": {"density": {"bar": "met", "least_change_taken_as_resolved": "12%"}, "Young's modulus": {"bar": "missed, with an error in a change of 21% (23% among films), against a bar of 11% and 64% for predicting no change", "least_change_taken_as_resolved": "26%"}, "refractive index": {"bar": "missed, with an error in a change of 4.1% among films, against a bar of 3.5% and 19% for predicting no change", "least_change_taken_as_resolved": "7%"}, "dielectric constant κ": {"bar": "missed, with an error in a change of 37% (45% among films), against a bar of 15% and 90% for predicting no change", "least_change_taken_as_resolved": "57%"}, "Tauc gap": {"bar": "missed, with an error in a change of 23%, against a bar of 9% and 39% for predicting no change", "least_change_taken_as_resolved": "26%"}, "mean bond length": {"bar": "missed, with an error in a change of 2.7% among films, against a bar of 2% and 22% for predicting no change", "least_change_taken_as_resolved": "4%"}, "mean coordination number": {"bar": "missed, with an error in a change of 13% (15% among films), against a bar of 10% and 69% for predicting no change", "least_change_taken_as_resolved": "17%"}}}, "atoms_in_the_cell": {"Al": 40, "N": 16, "O": 40, "Si": 2}, "density_g_per_cm3": 3.119, "youngs_modulus_gpa": 192.72, "mean_coordination": 4.381, "mean_bond_length_angstrom": 1.826, "formation_energy_ev_per_atom": -2.627, "static_dielectric_constant": 8.986, "refractive_index": 1.795, "tauc_gap_ev": 4.941, "bulk_modulus_gpa": 124.431, "shear_modulus_gpa": 77.593, "electronic_dielectric_constant": 3.156, "hse06_gap_between_levels_at_gamma_ev": 4.234, "failures": [], "structure_from_the_learned_potential": {"cubic_cell_side_angstrom": 10.215, "positions_angstrom": {"Al": [[1.64, 0.836, 5.644], [3.806, 4.289, 4.541], [8.327, 2.196, 2.981], [6.679, 3.778, 0.897], [7.264, 7.82, 8.966], [3.78, 8.782, 5.44], [8.139, 0.441, 7.711], [1.007, 1.126, 0.532], [1.953, 5.552, 1.908], [4.9, 7.41, 7.809], [6.755, 4.79, 3.929], [8.326, 2.829, 5.92], [9.358, 4.837, 2.526], [2.863, 0.103, 8.386], [1.889, 8.521, 1.364], [9.436, 7.632, 7.046], [4.161, 5.074, 9.621], [3.952, 2.175, 0.103], [8.802, 9.931, 4.956], [6.776, 6.332, 1.302], [1.488, 6.462, 4.482], [10.206, 9.17, 9.168], [2.321, 0.675, 3.196], [2.558, 4.943, 7.394], [3.788, 2.543, 7.249], [4.132, 7.687, 2.482], [0.777, 3.471, 4.406], [6.212, 2.691, 8.26], [0.648, 2.382, 7.598], [7.535, 5.064, 8.1], [9.619, 6.921, 0.895], [1.105, 3.887, 0.006], [5.97, 7.407, 4.534], [5.995, 1.914, 5.069], [8.726, 7.276, 4.02], [8.558, 1.755, 10.023], [2.171, 7.436, 7.174], [6.869, 9.748, 2.907], [4.913, 1.847, 2.694], [9.558, 9.636, 2.017]], "N": [[3.495, 6.273, 8.224], [7.339, 3.061, 4.387], [4.448, 3.343, 8.823], [4.204, 0.531, 9.543], [9.055, 7.894, 2.329], [8.496, 8.888, 8.141], [9.051, 5.876, 7.553], [8.574, 0.401, 3.208], [7.524, 4.909, 2.204], [1.302, 5.827, 6.342], [0.27, 5.262, 1.164], [1.115, 4.07, 8.335], [10.087, 3.414, 6.091], [2.324, 7.155, 2.631], [1.162, 10.117, 2.008], [2.274, 1.483, 7.235]], "O": [[7.109, 1.27, 8.903], [6.079, 9.777, 1.297], [2.49, 7.613, 5.391], [5.178, 2.848, 1.28], [2.224, 2.437, 0.34], [10.098, 2.537, 0.284], [10.214, 0.416, 5.768], [1.408, 0.02, 9.382], [5.314, 1.861, 6.713], [7.976, 6.908, 0.075], [2.782, 4.9, 0.528], [3.337, 8.905, 7.384], [2.152, 4.686, 3.772], [0.731, 8.207, 7.785], [9.791, 3.246, 3.143], [2.851, 10.153, 4.766], [0.624, 7.974, 0.186], [9.318, 0.071, 0.29], [5.583, 5.378, 0.404], [4.591, 2.796, 4.145], [5.594, 8.439, 9.26], [3.575, 1.026, 2.099], [7.311, 3.828, 9.433], [9.452, 1.54, 8.225], [10.02, 5.87, 3.917], [9.444, 8.186, 5.368], [6.452, 6.468, 8.08], [7.751, 0.975, 6.032], [4.61, 8.513, 3.916], [1.684, 1.997, 4.252], [3.714, 8.577, 0.945], [5.9, 0.794, 3.695], [5.239, 7.88, 6.147], [7.22, 3.643, 7.046], [7.695, 2.296, 1.325], [7.258, 8.722, 4.321], [5.077, 5.443, 4.257], [7.398, 6.26, 4.668], [5.833, 7.229, 2.401], [3.381, 3.934, 6.215]], "Si": [[0.105, 4.893, 7.091], [4.931, 9.517, 0.181]]}}, "structure_relaxed_by_dft": {"cubic_cell_side_angstrom": 10.21, "positions_angstrom": {"Al": [[1.636, 0.844, 5.635], [3.803, 4.295, 4.544], [8.319, 2.192, 2.975], [6.672, 3.779, 0.895], [7.264, 7.809, 8.96], [3.785, 8.79, 5.441], [8.129, 0.436, 7.709], [0.991, 1.121, 0.524], [1.951, 5.544, 1.918], [4.893, 7.413, 7.81], [6.747, 4.783, 3.928], [8.322, 2.82, 5.92], [9.355, 4.831, 2.527], [2.862, 0.107, 8.379], [1.89, 8.514, 1.363], [9.438, 7.62, 7.043], [4.155, 5.073, 9.623], [3.942, 2.172, 0.116], [8.791, 9.916, 4.949], [6.769, 6.331, 1.298], [1.492, 6.468, 4.484], [10.206, 9.161, 9.157], [2.325, 0.686, 3.188], [2.553, 4.944, 7.404], [3.785, 2.546, 7.243], [4.137, 7.684, 2.483], [0.773, 3.479, 4.404], [6.203, 2.685, 8.265], [0.648, 2.383, 7.61], [7.524, 5.058, 8.094], [9.622, 6.913, 0.887], [1.102, 3.883, 0.01], [5.967, 7.398, 4.534], [5.997, 1.903, 5.076], [8.723, 7.269, 4.019], [8.546, 1.748, 10.022], [2.175, 7.427, 7.166], [6.853, 9.74, 2.911], [4.916, 1.856, 2.697], [9.55, 9.628, 2.018]], "N": [[3.486, 6.277, 8.229], [7.336, 3.057, 4.382], [4.442, 3.345, 8.818], [4.209, 0.541, 9.528], [9.075, 7.882, 2.332], [8.5, 8.882, 8.141], [9.049, 5.871, 7.565], [8.566, 0.398, 3.203], [7.521, 4.905, 2.199], [1.305, 5.824, 6.333], [0.269, 5.255, 1.155], [1.112, 4.074, 8.335], [10.082, 3.414, 6.089], [2.327, 7.155, 2.635], [1.163, 10.11, 2.007], [2.271, 1.489, 7.231]], "O": [[7.104, 1.267, 8.904], [6.079, 9.775, 1.296], [2.503, 7.612, 5.387], [5.174, 2.853, 1.278], [2.214, 2.428, 0.322], [10.083, 2.538, 0.281], [10.208, 0.411, 5.746], [1.406, 0.024, 9.369], [5.308, 1.859, 6.712], [7.975, 6.906, 0.082], [2.781, 4.888, 0.539], [3.341, 8.902, 7.383], [2.157, 4.686, 3.764], [0.736, 8.198, 7.779], [9.783, 3.238, 3.14], [2.854, 10.157, 4.762], [0.63, 7.97, 0.182], [9.325, 0.074, 0.292], [5.58, 5.376, 0.404], [4.596, 2.806, 4.146], [5.594, 8.434, 9.256], [3.576, 1.045, 2.086], [7.304, 3.826, 9.428], [9.44, 1.54, 8.219], [10.022, 5.855, 3.921], [9.439, 8.175, 5.369], [6.444, 6.462, 8.074], [7.739, 0.97, 6.026], [4.612, 8.516, 3.916], [1.692, 2.01, 4.245], [3.715, 8.573, 0.942], [5.892, 0.792, 3.699], [5.245, 7.88, 6.147], [7.216, 3.633, 7.044], [7.686, 2.298, 1.323], [7.262, 8.709, 4.317], [5.071, 5.456, 4.26], [7.4, 6.248, 4.663], [5.841, 7.233, 2.405], [3.383, 3.945, 6.217]], "Si": [[0.105, 4.894, 7.087], [4.93, 9.52, 0.174]]}}, "run_times": ["melt and quench on the learned potential PET-MAD-S 1.6 (with VASP's single points, to correct its pressure), 6 runs (98 to 101 atoms): 5,000 to 6,673 s each on 4 vCPUs (AMD EPYC).", "r²SCAN+rVV10 relaxation in VASP, 6 runs (98 to 101 atoms): 192 to 370 s each on 16 vCPUs (AMD EPYC, Intel Xeon).", "r²SCAN response to a field in VASP, 4 runs (98 to 101 atoms): 537 to 838 s each on 16 vCPUs (AMD EPYC, Intel Xeon).", "r²SCAN+rVV10 force constants in VASP, 4 runs (98 to 101 atoms): 390 to 562 s each on 16 vCPUs (AMD EPYC, Intel Xeon).", "r²SCAN+rVV10 elastic constants in VASP, 6 runs (98 to 101 atoms): 488 to 816 s each on 16 vCPUs (AMD EPYC, Intel Xeon).", "HSE06 levels in VASP, 4 runs (98 to 101 atoms): 85 to 150 s each on 16 vCPUs (AMD EPYC, Intel Xeon).", "r²SCAN optical spectrum in VASP, 4 runs (98 to 101 atoms): 331 to 455 s each on 16 vCPUs (AMD EPYC, Intel Xeon)."]}